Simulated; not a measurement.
{"formula": "CuZn3W4O16", "space_group": "P2", "property": "magnetic ground state among collinear orders", "method": {"name": "r²SCAN", "program": "dft", "known_error": "On insulators without a U in our tests, it told rightly whether a magnet has a net moment or is an antiferromagnet in 124 of 135, missed measured ordered moments by 0.4 μB on average, and gave an order to 9 of 22 that really have none. Its competing phases and elements may have used any of our builds. Put on one zero, their energies agreed within 0.13 meV per atom in nine of ten, but about one magnetic run in fifty ended in another state."}, "notes": ["The moments are spins alone, and a site's is that within a sphere whose radius is about 0.4 of its atom's shortest bond.", "A label such as O5 counts that element's sites, in the structure's order.", "The values with spin–orbit coupling rest on a further run, with no atom moved and the spins started along c. All the others leave it out."], "caution": "Some of these results are doubtful; see the notes after them.", "structure": {"cell": {"a": 6.669, "b": 5.762, "c": 6.846, "beta": 92.61}, "sites": [["Cu", "1a", 0, 0.0085, 0], ["Zn", "1d", 0.5, 0.0178, 0.5], ["Zn", "2e", 0.2509, 0.6549, 0.7489], ["W", "1b", 0, 0.1535, 0.5], ["W", "1c", 0.5, 0.1592, 0], ["W", "2e", 0.2494, 0.519, 0.251], ["O", "2e", 0.0422, 0.7095, 0.2008], ["O", "2e", 0.0495, 0.2314, 0.2374], ["O", "2e", 0.2038, 0.4424, 0.5152], ["O", "2e", 0.2068, 0.9609, 0.5514], ["O", "2e", 0.2859, 0.9719, 0.9547], ["O", "2e", 0.2991, 0.445, 0.9861], ["O", "2e", 0.4552, 0.2333, 0.2645], ["O", "2e", 0.4558, 0.7142, 0.2988]], "relaxed_in": "r²SCAN", "starting_structure": "a calculated one from the Materials Project"}, "values": {"magnetic_order": "ferromagnetic", "kind_of_order_is_decided_in_this_method": false, "net_moment_μB_per_formula_unit": 1.0, "magnetisation_T": 0.044, "site_moments_μB": {"Cu": 0.71, "O5": 0.06}, "with_spin_orbit": {"sizes_of_spin_moments_μB": {"Cu": 0.71}, "net_spin_moment_μB_per_formula_unit": 1.0}, "without_it_on_the_same_k_points": {"sizes_of_spin_moments_μB": {"Cu": 0.71}, "net_spin_moment_μB_per_formula_unit": 1.0}, "list_of_orders": [{"order": "spins opposed in none of the Cu–Cu pairs at 5.76 Å, all at 6.67 Å and none at 6.85 Å", "energy_meV_per_magnetic_atom": -0.8}, {"order": "spins opposed in all of the Cu–Cu pairs at 5.76 Å, all at 6.67 Å and none at 6.85 Å", "energy_meV_per_magnetic_atom": -0.7}, {"order": "spins opposed in all of the Cu–Cu pairs at 5.76 Å, all at 6.67 Å and all at 6.85 Å", "energy_meV_per_magnetic_atom": -0.7}, {"order": "spins opposed in none of the Cu–Cu pairs at 5.76 Å, all at 6.67 Å and all at 6.85 Å", "energy_meV_per_magnetic_atom": -0.7}, {"order": "parallel spins", "energy_meV_per_magnetic_atom": 0}]}, "ground_state": {"method": "r²SCAN", "program": "dft", "energy_above_hull_meV_per_atom": 7}, "notes_on_the_results": {"notes": ["By their coarse meshes of k-points, the list's energies can be several meV off.", "The lowest orders that were compared lie within 1 meV per magnetic atom of each other, so in this method the crystal would order only below about 10 K, if at all, unless other pairs of spins couple more strongly.", "In a separate calculation of its elastic constants at 0 K, a strain lowered the structure's energy, so it came out mechanically unstable. These values are for it undistorted.", "The magnetic order is undecided, since the lowest states are too close to rank with confidence. One of them has opposed spins and no net moment, and the values are for another.", "No state is clearly lower than this one, of those found from nine collinear starts. The list's distances and energies, per Cu, are from rougher runs with fewer k-points, on the structure relaxed from parallel spins. With the full k-points, and relaxed only where that promised a gain, the best other state lies 0.8 meV per Cu lower. That is so slight that parallel spins are shown by convention. The gap depends on the order: in r²SCAN and on the same k-points, another state, with opposed spins and no net moment, has a gap that is 0.14 eV wider. The list leaves out further states, from +0.1 up.", "Without a U, the gap in r²SCAN of a compound with moments on an open d shell can be several times too narrow."]}}